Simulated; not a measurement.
{"formula": "Ge4P3", "space_group": "R-3m", "property": "optical response and colour of a metal", "method": {"name": "r²SCAN+rVV10", "program": "dft", "known_error": "In our tests on 21 metals, its reflectance near 633 nm missed the measured one by 4 percentage points in the median, but by 19 to 28 in copper, TiN and AuAl₂, and in an earlier test by 38 in VN."}, "notes": ["The spectrum is that of independent particles, without local fields or spin–orbit coupling. The free electrons' damping isn't calculated, but taken as 0.1 eV. The transitions between bands are smeared by 0.1 eV, and their lifetimes, which would smooth peaks and dips, are left out.", "A reflectance is a flat surface's at normal incidence, and the colour is that of its mirror reflection in daylight. They and ε are means over polarisations. The film is free-standing and has that mean ε, and the sunlight is AM1.5G. The sphere is far smaller than the wavelength, and a value for a range is a mean over photon energy.", "Local fields would change ε most for light polarised perpendicular to its layers.", "The lowest plasmon is taken as the first energy at which ε₁ rises through zero with an ε₂ under 2, or under 5 if that zero is sharp. The strongest peak of energy loss can lie far higher. Over 8 eV ε₁ often grazes zero, so the plasmon can be many eV wide, and another zero could have counted. Its energy hasn't been tested against measurement."], "structure": {"cell": {"a": 3.664, "c": 32.432}, "sites": [["Ge", "6c", 0, 0, 0.135], ["Ge", "6c", 0, 0, 0.2897], ["P", "3a", 0, 0, 0], ["P", "6c", 0, 0, 0.4307]], "relaxed_in": "r²SCAN+rVV10", "starting_structure": "a calculated one from the Alexandria database"}, "values": {"unscreened_plasma_energy_of_free_electrons_eV": 5.52, "least_unscreened_plasma_energy_over_polarisations_eV": 3.98, "polarisation_of_plasmon_and_onset": "across c", "lowest_plasmon_eV": 18.47, "interband_onset_eV": null, "reflectance_percent": {"450 nm": 76, "550 nm": 74, "633 nm": 74, "650 nm": 73}, "permittivity_at_633_nm": {"ε1": -16, "ε2": 63}, "interband_ε2": {"0.5 eV": 52, "0.75 eV": 40, "1 eV": 37, "1.25 eV": 53, "1.5 eV": 55, "2 eV": 58, "3 eV": 19, "5 eV": 5.2}, "plasmonic_quality_−ε1/ε2_at_633_nm": 0.26, "colour_CIELAB": {"L*": 89, "a*": -1, "b*": -1, "C*": 1}, "sunlight_absorbed_by_an_opaque_piece_percent": 29, "daylight_through_a_10_nm_film_percent": 6, "width_of_hyperbolic_range_eV": 0.0, "absorption_of_a_small_sphere_in_water_um2_per_um3": {"400 to 700 nm": 6.1, "700 to 1350 nm": 2.4}, "mean_interband_ε2_from_800_to_2500_nm": 45}, "ground_state": {"method": "r²SCAN+rVV10", "program": "dft", "energy_above_hull_meV_per_atom": 120, "magnetic_order": "none"}, "notes_on_the_results": {"notes": ["The free electrons' plasma energy is 5.52 eV (6.1 across c and 4.0 along c). The plasmon is given for light polarised across c, where the crystal conducts best. That polarisation's ε₁ first rises through zero at 0.99 eV, but with an ε₂ of 38 that is too damped to count as a plasmon. The lowest zero that is sharp, or has little loss, is the plasmon at 18.47 eV.", "Up to 8 eV, the mean ε₂ of the transitions between bands has local peaks of 72 at 1.8 eV and 8.2 at 5.6 eV. For light polarised across c, the ε₂ of the transitions between bands is already over 1 at 0.3 eV, the lowest energy that is looked at, so no onset is given. A clear window, in which it stays under 1 just above the plasmon, is looked for only where the plasmon lies under 5 eV.", "At 633 nm, depending on the polarisation, it reflects 73% across c and 76% along c, a contrast of 3 points.", "The absorption of a small sphere of it in water has no strong, clear peak between 0.5 and 5 eV, but rises to 97 μm² per μm³ by 5 eV. The sphere's plasmon needs ε₁ near −3.5 and a small ε₂.", "From 0.51 eV to 0.99 eV, ε₁ is negative for one polarisation and positive for another. But to count as hyperbolic it has to be larger in size than ε₂ in both, and no such range is 0.05 eV wide. Within that stretch it comes nearest at 0.80 eV, where ε is −29 + 44i across c and 29 + 45i along c."]}, "run_times": {"this_property": ["r²SCAN+rVV10 single point with independent-particle optics (7 atoms, 675 k-points, 75 bands, k·p interpolation between the k-points): 48 s on 4 vCPUs (AMD EPYC)."]}}